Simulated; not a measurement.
{"formula": "KCo(SO4)2", "space_group": "P-1", "property": "magnetic ordering temperature, exchange couplings and magnons", "method": {"name": "r²SCAN+U (U = 2.3 eV on Co) fit to collinear orders' energies, with a classical Monte Carlo", "program": "The DFT code and UppASD 6.0.2", "known_error": "On oxides and fluorides with a U it was mostly too low, and came within a quarter of the measured ordering temperature for 7 of 9 in our first test but only 1 of 11 in a second, where it gave 0.1 to 2 times the measured one, and it was far too high for a ferromagnetic iodide."}, "notes": ["These values belong to the calculated collinear order, which may well not be the real one, and another order would have others.", "The couplings are from the energies of collinear orders, with the relaxed crystal held. 17 runs were made, in cells of up to 48 atoms. The k-meshes have 16 to 45 points.", "The Curie–Weiss temperature is much rougher than an ordering temperature, and can have the wrong sign where couplings compete.", "A coupling's neighbours are the number of such pairs that an atom of its first site has, on average.", "With the same couplings, quantum spins S would have mean-field and Curie–Weiss temperatures (S + 1)/S times as large as these classical ones.", "With a U the couplings and magnons may still be too strong. Classical spins order too low, which can hide that in the temperature.", "The remaining notes are on the crystal's structure and ground state.", "In our tests on oxides, the gap in r²SCAN with a U missed measured ones by 0.5 eV on average, and was about as often too wide as too narrow.", "r²SCAN+U can choose the wrong magnetic order, or give one to a crystal that really has none.", "With a U, an order of the d orbitals can distort a crystal far more than it really does."], "caution": "Some of these results are doubtful; see the notes after them.", "structure": {"cell": {"a": 4.757, "b": 4.781, "c": 8.019, "alpha": 89.24, "beta": 88.94, "gamma": 60.63}, "sites": [["K", "1a", 0, 0, 0], ["Co", "1b", 0, 0, 0.5], ["S", "2i", 0.3308, 0.3392, 0.2885], ["O", "2i", 0.0559, 0.6457, 0.3484], ["O", "2i", 0.29, 0.0658, 0.3551], ["O", "2i", 0.3328, 0.3312, 0.1076], ["O", "2i", 0.3616, 0.6977, 0.6503]], "relaxed_in": "r²SCAN+U (U = 2.3 eV on Co)", "starting_structure": "a calculated one from the Alexandria database"}, "values": {"neel_temperature_K": 14, "mean_field_temperature_K": 37, "curie_weiss_temperature_K": -30, "model_keeps_the_order": true, "magnon_bandwidth_meV": 5.2, "fastest_magnon_speed_km_per_s": 3.0, "mean_spins_with_what_they_induce_μB": {"Co": 4.0}, "chief_couplings": [{"pair": "Co–Co", "distance_Å": 4.76, "neighbours": 2, "spins": "opposed", "J_meV": -0.65}, {"pair": "Co–Co", "distance_Å": 4.78, "neighbours": 2, "spins": "opposed", "J_meV": -3.64}, {"pair": "Co–Co", "distance_Å": 4.81, "neighbours": 2, "spins": "parallel", "J_meV": 0.45}]}, "ground_state": {"method": "r²SCAN+U", "program": "dft", "energy_above_hull_meV_per_atom": 8, "magnetic_order": "antiferromagnetic", "kind_of_order_is_decided_in_this_method": false}, "notes_on_the_results": {"notes": ["They are fitted to E = −Σ J e·e over pairs of unit vectors, so a positive J favours parallel spins. There are 7 couplings, out to 9.3 Å, which take in those of longer bonds. Of the couplings, 4 are too small to tell from none, and taken as none. The fit has no separate term for 2 bonds within that reach, the shortest at 8.29 Å, so their couplings are either missing or taken in by others. The fit misses the energies by 0.02 meV per spin, where those energies span 8.6 meV per spin.", "All of one atom's couplings add up to: Co +9.48 meV. In such a sum each counts as positive where it favours this order. In the model, parallel spins lie 8.6 meV per spin above this order, with the structure held.", "In the model this order is stable against every small turn, so no spiral, canting or other order lies lower.", "In one direction its order has next to no stiffness, since its layers or chains are hardly coupled or since couplings cancel, and a lone layer or chain of such spins never quite orders. So the Monte Carlo's figure is only an estimate: the temperature at which the order spreads across the finite sample that was simulated, or across one of its layers. Whether and where the real crystal orders would depend on its anisotropy and on quantum fluctuations, which are left out.", "The magnons are from linear spin-wave theory without anisotropy. The long waves' speed in the slowest direction couldn't be settled.", "The remaining notes are on the crystal's structure and ground state.", "The crystal's relaxation began in space group P-3 with 12 atoms in the primitive cell, and didn't keep that symmetry."]}, "run_times": {"this_property": ["r²SCAN+U single point, 17 runs (spin-polarised): from 14 s (24 atoms, 45 k-points) to 97 s (48 atoms, 3×3×3 k-mesh) on 16 vCPUs (Intel Xeon), summing to 13 min.", "UppASD, classical Heisenberg Monte Carlo temperature scan with the model's ground state and spin waves (2 spins and 6 couplings per cell, supercells of some thousands of spins): 24 s on 16 vCPUs (Intel Xeon).", "Together these used 3.5 vCPU-hours."]}}